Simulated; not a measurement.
{"formula": "NdFeO3", "space_group": "Pnma", "property": "relaxed structure and ground state", "method": {"name": "rev-vdW-DF2", "program": "VASP 6.6.1", "in_general": "The crystal is relaxed with density functional theory in VASP, a plane-wave PAW code, using rev-vdW-DF2, a nonlocal van der Waals functional, with spin. DFT starts from a learned potential's guess (PET-MAD or PET-OMat) where that lies near the starting structure, and from the starting structure too where the guess goes far. A few collinear magnetic orders are tried wherever a moment survives, and the relaxation keeps the starting symmetry unless such an order lowers it. All this is at 0 K, for perfectly ordered crystals, without zero-point energy, spin–orbit coupling or a Hubbard U. VASP gives the energies, forces and stresses, and our own optimiser moves the atoms and the cell, with the stress corrected for the finite cutoff.", "caveats": ["Holding 4f in the core can leave false steps in formation energy against La and Lu, which keep it in the valence. We haven't measured them in rev-vdW-DF2. A frozen 4f shell overstates the lanthanides' contraction. In our r²SCAN tests against measured cells, insulators' volumes were typically 2% too large with Pr or Nd and 1 to 2% too small with Dy to Tm, against 0.5% too large with Y, La or Lu.", "This functional's exchange is a GGA's, which makes a magnetic insulator's gap far too narrow, or closes it. In our test rev-vdW-DF2 gave NiCl₂ 1.0 eV, where HSE06 gave 4.2.", "Our PAW files hold the 4f electrons of Nd in the core, as those of a trivalent ion, so its 4f moments and levels are left out unless a method treats that shell by name."]}, "notes": ["Nd is calculated as trivalent, with its 4f electrons held in the core, so their moment and levels are left out.", "Holding 4f in the core can leave false steps in formation energy against La and Lu, which keep it in the valence. We haven't measured them in rev-vdW-DF2. A frozen 4f shell overstates the lanthanides' contraction. In our r²SCAN tests against measured cells, insulators' volumes were typically 2% too large with Pr or Nd and 1 to 2% too small with Dy to Tm, against 0.5% too large with Y, La or Lu.", "This functional's exchange is a GGA's, which makes a magnetic insulator's gap far too narrow, or closes it. In our test rev-vdW-DF2 gave NiCl₂ 1.0 eV, where HSE06 gave 4.2."], "values": {"volume_Å3_per_atom": 11.87, "density_g_per_cm3": 6.94, "formation_energy_eV_per_atom": -2.542, "band_gap_eV": 0.55, "least_direct_gap_eV": 0.55, "magnetic_order_without_4f_moments": "antiferromagnetic", "net_spin_moment_without_4f_moments_μB_per_formula_unit": 0.0, "largest_atomic_spin_moment_without_4f_moments_μB": 3.52}, "structure": {"cell": {"a": 5.649, "b": 7.745, "c": 5.427}, "sites": [["Nd", "4c", 0.0578, 0.25, 0.4861], ["Fe", "4a", 0, 0, 0], ["O", "4c", 0.4759, 0.25, 0.5885], ["O", "8d", 0.2035, 0.5468, 0.7037]], "relaxed_in": "rev-vdW-DF2", "starting_structure": "a measured one from the Crystallography Open Database", "before_relaxation": {"space_group": "Pnma", "cell": {"a": 5.589, "b": 7.762, "c": 5.449}, "sites": [["Nd", "4c", 0.0491, 0.25, 0.4891], ["Fe", "4a", 0, 0, 0], ["O", "4c", 0.476, 0.25, 0.5866], ["O", "8d", 0.2051, 0.5459, 0.7045]]}}, "measured": ["Measured at 293 K: a = 5.589 Å, b = 7.762 Å and c = 5.449 Å (Streltsov and Ishizawa, Acta Crystallographica B, 1999; COD 2003124). The relaxed volume is 0.4% larger. In the measured cell, the relaxed fractional coordinates put every atom within 0.06 Å of its measured place."], "notes_on_the_results": {"notes": ["Relaxed NdFeO₃: space group Pnma, 20 atoms in the primitive cell, 11.87 Å³ per atom, 6.94 g/cm³", "Neighbours: Nd has 8 O at 2.35 to 2.71 Å [1 more O at 3.15 Å]. Fe has 6 O (2 at 2.00, 2 at 2.01 and 2 at 2.04 Å) [FeO₆ octahedron]. O1 has 2 Fe at 2.00 Å (151° apart) and 2 Nd at 2.35 and 2.43 Å. O2 has 2 Fe at 2.01 and 2.04 Å (151° apart) and 3 Nd (1 at 2.39, 1 at 2.58 and 1 at 2.71 Å). The shortest Nd–Fe distance is 3.16 Å, Nd–Nd 3.81 Å and Fe–Fe 3.87 Å.", "Formation energy: −2.542 eV per atom, from double hcp Nd (space group P6_3/mmc), ferromagnetic bcc Fe (space group Im-3m) and O₂ molecules.", "Magnetism: antiferromagnetic, with no net moment. Spins are opposed in all of the Fe–Fe pairs at 3.87 Å and in all at 3.92 Å. The spins form alternating (110) layers, 2.3 Å apart. The pairs that O bridges at over 140° are Fe–O–Fe at 3.87 Å (151°) and 3.92 Å (151°), all opposed. The moments within atomic spheres, whose radii are about 0.4 of each atom's shortest bond and so grow with it, are Fe ±3.52 μB. Nd's 4f moment is left out, since its 4f electrons are held in the core.", "This is the lowest state found from 30 collinear starts. On one structure close to the final one, rougher runs with fewer k-points give the states these energies in meV per Fe, by the share of Fe–Fe pairs that are opposed: this order (all at 3.87 Å and all at 3.92 Å), −156; none at 3.87 Å and all at 3.92 Å, −63; none at 3.87 Å and half at 3.92 Å, −14.5; half at 3.87 Å and half at 3.92 Å, −11.6; parallel, 0. With each relaxed and with the full k-points, this state lies 85 meV per Fe below parallel spins. The list leaves out further states, from −4.4 up. In the list, the states at −63, −14.5, −11.6 and 0 are metals.", "Band gap (rev-vdW-DF2): 0.55 eV, direct, at the zone-boundary point k = (0, 0.5, 0.5). Here k is in the reciprocal axes of the conventional cell."]}, "run_times": {"this_calculation": ["The learned potential PET-OMat, first guess at the structure, which DFT may not use (20 atoms): 13 s on 4 vCPUs (AMD EPYC).", "VASP, rev-vdW-DF2 single point, 38 runs: from 82 s (20 atoms, 24 k-points, spin-polarised, light settings) to 61 min (80 atoms, 16 k-points, spin-polarised, light settings) on 32 vCPUs, summing to 4.3 h.", "The learned potential PET-OMat, finite-difference Hessian to precondition DFT's relaxation, 6 runs: from 10 s (20 atoms) to 21 s (40 atoms) on 4 vCPUs (AMD EPYC), summing to 96 s.", "VASP, rev-vdW-DF2 relaxation, 6 runs (spin-polarised): from 8.3 min (20 atoms, 54 k-points, 6 steps) to 95 min (40 atoms, 50 k-points, 7 steps) on 32 vCPUs, summing to 4.3 h.", "VASP, rev-vdW-DF2 single point with band energies (20 atoms, 96 k-points, bands at 181 k-points, spin-polarised): 31 min on 32 vCPUs (AMD EPYC).", "Together these used 290 vCPU-hours."]}}